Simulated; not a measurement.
{"formula": "CdIn2SnBr6", "space_group": "P4mm", "property": "orbital make-up of the electronic states", "method": {"name": "r²SCAN+rVV10, with Löwdin's projections of the states", "program": "our DFT code", "known_error": "In our tests on 61 crystals, our DFT code and VASP agreed within 0.05 eV on a centre and 1 point on a share nine times in ten, but another choice of orbitals often changes a share by 10 to 60% of itself, and typically moves a centre by 0.1 eV, or by 0.3 for an early metal's d and 0.7 for a metal's p."}, "notes": ["Our DFT code projects the states on free atoms' orbitals, made orthogonal by Löwdin's method, and our own script averages over energy, so counts and shares are approximate.", "A shell's centre is the mean energy of the middle 80% of its filled states, over all its element's atoms, and its marks are the means around their 10% and 90% points. Its count includes its share of the bonds, so a formally empty shell has one too.", "In our tests against measurement (in arXiv:1505.05245 and arXiv:2007.11150), r²SCAN put the d states of Zn and Cd 1.6 to 3.2 eV too high.", "Energies are from the valence-band top, and states are counted down to −17 eV. A shell may have gaps between its marks, so its centre is a mean and needn't be a level. Weight in a distant band can pull a mark far out, and the centre too.", "The shares of the highest filled and the lowest empty state are means over any states that are degenerate with them. Those within 0.3 eV can differ, since a flatter band nearby can outweigh that state.", "These states are calculated without spin–orbit coupling, which would split Br 4p, In 5p and Sn 5p.", "The remaining notes are on the crystal's structure and ground state.", "The gap of a halide in r²SCAN+rVV10 is typically 25 to 35% too narrow, by our tests."], "caution": "Some of these results are doubtful; see the notes after them.", "values": {"filled_shells": {"Cd 4d": {"electrons_per_atom": 10.0, "centre_eV": -8.81, "lower_mark_eV": -8.9, "upper_mark_eV": -8.6}, "In 5s": {"electrons_per_atom": 2.0, "centre_eV": -3.36, "lower_mark_eV": -5.0, "upper_mark_eV": -1.7}, "In 5p": {"electrons_per_atom": 0.7, "centre_eV": null, "lower_mark_eV": null, "upper_mark_eV": -1.9}, "Sn 5s": {"electrons_per_atom": 1.9, "centre_eV": -5.63, "lower_mark_eV": -9.0, "upper_mark_eV": -0.7}, "Sn 5p": {"electrons_per_atom": 1.5, "centre_eV": null, "lower_mark_eV": null, "upper_mark_eV": -2.5}, "Br 4p": {"electrons_per_atom": 5.5, "centre_eV": -3.02, "lower_mark_eV": -5.0, "upper_mark_eV": -1.8}}, "shares_within_0.3_eV_of_the_valence_band_top_percent": {"Br 4p": 60, "Sn 5s": 34, "Sn 5p": 2, "Cd 4d": 1, "the rest": 2}, "shares_within_0.3_eV_of_the_conduction_band_bottom_percent": {"Sn 5p": 31, "Br 4p": 14, "In 5p": 1, "the rest": 54}, "shares_of_the_highest_filled_state_percent": {"Br 4p": 62, "Sn 5s": 35, "Cd 4d": 1, "the rest": 1}, "shares_of_the_lowest_empty_state_percent": {"Sn 5p": 30, "Br 4p": 12, "In 5p": 1, "the rest": 57}}, "structure": {"cell": {"a": 7.803, "c": 5.845}, "sites": [["Cd", "1a", 0, 0, 0], ["In", "2c", 0.5, 0, 0.4191], ["Sn", "1b", 0.5, 0.5, 0.0197], ["Br", "1a", 0, 0, 0.5559], ["Br", "1b", 0.5, 0.5, 0.5516], ["Br", "4d", 0.241, 0.241, 0.1015]], "relaxed_in": "r²SCAN+rVV10", "starting_structure": "a calculated one from the Alexandria database"}, "ground_state": {"method": "r²SCAN+rVV10", "program": "our DFT code", "energy_above_hull_meV_per_atom": 99, "magnetic_order": "none"}, "notes_on_the_results": {"notes": ["Part of In 5p lies far down, among the s bands, which pull its lower mark down to −15.5 eV, and can pull its centre too, which comes out at −4.66 eV, so neither is given as a value.", "Part of Sn 5p lies far down, among the s bands, which pull its lower mark down to −15.4 eV, and can pull its centre too, which comes out at −5.62 eV, so neither is given as a value.", "The rest of the states lies in shells that aren't named, such as most elements' outer s, or in no orbital, as between the atoms. At the conduction-band bottom it is so large that the named shells are a poor description. Most metals' empty p shells aren't projected on, so their neighbours' counts and shares take in part of that weight.", "The remaining notes are on the crystal's structure and ground state.", "The crystal's strongest bonds, judged by their lengths, formed layers before its relaxation, and now form a three-dimensional network."]}, "run_times": {"this_property": ["Our DFT code, r²SCAN+rVV10 single point with density of states (10 atoms, 80 k-points, 490-point k-mesh for the density of states): 28 s on 16 vCPUs (Intel Xeon)."]}}